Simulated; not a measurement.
{"formula": "Nb2CAs", "space_group": "P6_3/mmc", "property": "relaxed structure and ground state", "method": {"name": "revPBE", "program": "dft", "in_general": "The crystal is relaxed with density functional theory in a plane-wave PAW code, using revPBE, a GGA functional, with spin. DFT starts from a learned potential's guess (PET-MAD or PET-OMat) where that lies near the starting structure, and from the starting structure too where the guess goes far. A few collinear magnetic orders are tried wherever a moment survives, and the relaxation keeps the starting symmetry unless such an order lowers it. All this is at 0 K, for perfectly ordered crystals, without zero-point energy, spin–orbit coupling, a Hubbard U or long-range dispersion forces."}, "values": {"volume_Å3_per_atom": 14.59, "density_g_per_cm3": 7.76, "formation_energy_eV_per_atom": -0.624, "band_gap_eV": 0.0, "magnetic_order": "none"}, "structure": {"cell": {"a": 3.347, "c": 12.034}, "sites": [["Nb", "4f", "1/3", "2/3", 0.594], ["C", "2a", 0, 0, 0], ["As", "2c", "1/3", "2/3", 0.25]], "relaxed_in": "revPBE", "starting_structure": "a calculated one from the Materials Project", "before_relaxation": {"space_group": "P6_3/mmc", "cell": {"a": 3.357, "c": 11.932}, "sites": [["Nb", "4f", "1/3", "2/3", 0.5947], ["C", "2a", 0, 0, 0], ["As", "2c", "1/3", "2/3", 0.25]]}}, "notes_on_the_results": {"notes": ["Relaxed Nb₂CAs: space group P6_3/mmc, 8 atoms in the primitive cell, 14.59 Å³ per atom, 7.76 g/cm³", "Neighbours: Nb has 3 C at 2.24 Å, 3 As at 2.69 Å and 9 Nb (3 at 2.97 and 6 at 3.35 Å) [NbC₃As₃ octahedron, angles 77 to 97°]. C has 6 Nb at 2.24 Å. As has 6 Nb at 2.69 Å.", "Formation energy: −0.624 eV per atom, from bcc Nb (space group Im-3m), graphite (space group P6_3/mmc) and grey As (space group R-3m).", "Magnetism: no moments. No lower state came from starting with parallel spins.", "Band gap (revPBE): none, so it is a metal. The density of states at the Fermi level, averaged over about 0.1 eV, is 0.38 per eV per atom."]}, "run_times": {"this_calculation": ["revPBE single point, 5 runs (8 atoms): from 2 s (363 k-points, light settings) to 7 s (363 k-points, spin-polarised, light settings) on 4 vCPUs, summing to 26 s.", "revPBE relaxation (8 atoms, 484 k-points, 5 steps): 29 s on 4 vCPUs (Intel Xeon).", "revPBE single point with band energies (8 atoms, 576 k-points, bands at 184 k-points): 15 s on 4 vCPUs (Intel Xeon).", "Together these used 4.7 vCPU-minutes."]}}